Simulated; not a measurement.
{"formula": "C3H7N2NaO5", "space_group": "P2_12_12_1", "property": "Bader charges", "method": {"name": "r²SCAN+rVV10, with Bader's analysis of the density", "program": "our DFT code", "known_error": "In our tests on over 100 crystals, our DFT code's and VASP's mean charges of an element differed by 0.01 e in the median, and by about 0.3 e at most, in perchlorates, where our DFT code's match a calculation with all the electrons."}, "notes": ["Sites are numbered by element in the order of the structure's list, and are given only where an element's atoms differ by 0.05 e or more.", "A Bader charge is not an oxidation state: in a salt it's usually smaller, and in an alloy it also counts how the atoms share the space.", "Our own script averages the atoms' charges, and gives any maximum of the density on a bond between two like atoms of a non-metal or metalloid to those atoms.", "The remaining notes are on the crystal's structure and ground state.", "The gap in r²SCAN+rVV10 is typically 20 to 30% too narrow, by our tests."], "structure": {"cell": {"a": 5.304, "b": 8.932, "c": 13.445}, "sites": [["Na", "4a", 0.2457, 0.0435, 0.2626], ["C", "4a", 0.1361, 0.9457, 0.0097], ["C", "4a", 0.1494, 0.4551, 0.5022], ["C", "4a", 0.2291, 0.6158, 0.5216], ["O", "4a", 0.0366, 0.7754, 0.2653], ["O", "4a", 0.0541, 0.2179, 0.7579], ["O", "4a", 0.2248, 0.9767, 0.094], ["O", "4a", 0.2354, 0.0888, 0.4343], ["O", "4a", 0.2519, 0.428, 0.7354], ["N", "4a", 0.2258, 0.6012, 0.9108], ["N", "4a", 0.2431, 0.7107, 0.253], ["H", "4a", 0.0337, 0.5729, 0.9109], ["H", "4a", 0.069, 0.3808, 0.0353], ["H", "4a", 0.1334, 0.6595, 0.5871], ["H", "4a", 0.1828, 0.6862, 0.4577], ["H", "4a", 0.2098, 0.3844, 0.5637], ["H", "4a", 0.1958, 0.4453, 0.3482], ["H", "4a", 0.2413, 0.7162, 0.906]], "relaxed_in": "r²SCAN+rVV10", "starting_structure": "a measured one from the Crystallography Open Database"}, "values": {"mean_charges_e": {"Na": 0.91, "C": 0.68, "O": -0.87, "N": -0.15, "H": 0.25}, "charges_of_unlike_sites_e": {"C1": 1.74, "C2": 0.31, "C3": -0.03, "O1": -0.58, "O2": -0.59, "O3": -1.29, "O4": -1.3, "O5": -0.61, "N1": -1.17, "N2": 0.87, "H1": 0.52, "H2": 0.06, "H3": 0.07, "H4": 0.02, "H5": 0.07, "H6": 0.49, "H7": 0.5}, "mean_basin_volumes_Å3": {"Na": 8.8, "C": 7.1, "O": 16.1, "N": 8.9, "H": 4.4}}, "ground_state": {"method": "r²SCAN+rVV10", "program": "our DFT code", "energy_above_hull_meV_per_atom": 318, "magnetic_order": "none"}, "run_times": {"this_property": ["Our DFT code, r²SCAN+rVV10 single point with Bader charges (72 atoms, 60 k-points): 58 s on 16 vCPUs (AMD EPYC)."]}}